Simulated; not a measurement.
{"formula": "KLiPu2S4", "space_group": "Cmcm", "property": "magnetic ordering temperature, exchange couplings and magnons", "method": {"name": "r²SCAN fit to collinear orders' energies, with a classical Monte Carlo", "program": "The DFT code and UppASD 6.0.2", "known_error": "Our tests had too few crystals with such spins to give its error."}, "notes": ["The couplings are from the energies of collinear orders, with the relaxed crystal held. 17 runs were made, in cells of up to 32 atoms. The k-meshes have 24 to 48 points.", "The Curie–Weiss temperature is much rougher than an ordering temperature, and can have the wrong sign where couplings compete.", "With the same couplings, quantum spins S would have mean-field and Curie–Weiss temperatures (S + 1)/S times as large as these classical ones.", "The remaining notes are on the crystal's structure and ground state.", "A partly filled 5f shell has several states in r²SCAN, and a calculation can end in one that is up to 0.1 eV per atom above the lowest, with another gap and another ranking of the magnetic orders.", "r²SCAN puts the filled 5f levels of plutonium too high and the empty ones too low, so the real gap may be much wider than r²SCAN's.", "With spin–orbit coupling a gap in r²SCAN is usually too narrow, so it needn't be nearer the real one than the gap without.", "r²SCAN can choose the wrong magnetic order, or give one to a crystal that really has none."], "caution": "Some of these results are doubtful; see the notes after them.", "values": {"curie_temperature_K": null}, "structure": {"cell": {"a": 4.108, "b": 13.733, "c": 14.043}, "sites": [["K", "4c", 0, 0.1089, 0.25], ["Li", "4c", 0, 0.8371, 0.25], ["Pu", "8f", 0, 0.3683, 0.0595], ["S", "4a", 0, 0, 0], ["S", "4c", 0, 0.4284, 0.25], ["S", "8f", 0, 0.2588, 0.6091]], "relaxed_in": "r²SCAN", "starting_structure": "a calculated one from the Alexandria database"}, "ground_state": {"method": "r²SCAN", "program": "dft", "energy_above_hull_meV_per_atom": 3, "magnetic_order": "ferromagnetic"}, "notes_on_the_results": {"notes": ["The fit is too poor for any of the figures below to be given as a value. Such a misfit comes from couplings of more than two spins, from orbitals that are filled differently in different orders, or from longer couplings than could be fitted.", "They are fitted to E = −Σ J e·e over pairs of unit vectors, so a positive J favours parallel spins. There are 7 couplings, out to 7.2 Å, which take in those of longer bonds. Of the couplings, 6 are too small to tell from none, and taken as none. The fit has no separate term for one bond within that reach, at 7.16 Å, so its coupling is either missing or taken in by others. The fit misses the energies by 16 meV per spin, where those energies span 53 meV per spin. The spins are Pu 5.0 μB, by the orders' net moments. Spin–orbit coupling is left out, and the functional describes the f moments of Pu badly, so what follows may be far from the truth.", "The chief couplings in meV, each with the first atom's number of such neighbours: Pu–Pu +11.8 (2 at 4.19 Å).", "All of one atom's couplings add up to: Pu +23.5 meV.", "In the model this order is stable against every small turn, so no spiral, canting or other order lies lower.", "In a classical Monte Carlo (UppASD) it orders at 2.2 K, against 91 K in mean field. Its couplings of over a twentieth of the strongest join the spins only into chains. The Monte Carlo's figure then rests on what little holds the order together, and on the shape of the sample that was simulated, so it isn't given as a value. Whether and where the real crystal orders would also depend on quantum fluctuations and on the anisotropy, which is left out. The Curie–Weiss temperature is +91 K for these classical spins.", "Magnons, by UppASD's linear spin-wave theory without anisotropy: their band is 19 meV wide, and some spins twist almost freely, at least in one direction, so no stiffness is given for the long waves.", "The remaining notes are on the crystal's structure and ground state.", "The ground state's moments on plutonium are the spins alone, without the orbital moments that spin–orbit coupling brings. The real moments on plutonium, and their order, may be quite different, or they may vanish.", "The gap depends on the magnetic order: on the k-points of the final runs in r²SCAN, an order with opposed spins at +1.2 meV per Pu has a gap about 0.7 eV wider than the given order's."]}, "run_times": {"this_property": ["r²SCAN single point, 3 runs (16 atoms, 48 k-points, spin-polarised): 3.2 to 4.6 min each on 4 vCPUs (Intel Xeon), summing to 11 min.", "r²SCAN single point, 14 runs (spin-polarised): from 99 s (32 atoms, 24 k-points) to 9.3 min (32 atoms, 40 k-points) on 16 vCPUs, summing to 50 min.", "UppASD, classical Heisenberg Monte Carlo temperature scan with the model's ground state and spin waves (4 spins and 4 couplings per cell, supercells of some thousands of spins): 24 s on 16 vCPUs (AMD EPYC).", "Together these used 14 vCPU-hours."]}}